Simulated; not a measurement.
{"formula": "GaAlAs2", "space_group": "I-42d", "property": "point defect", "of": {"defect": "C on As's site"}, "method": {"name": "r²SCAN supercell at one k-point, searched from several starting structures in PBEsol, corrected for its size, and set against HSE06's band edges", "program": "VASP 6.6.1, with our DFT code for the band edges and the permittivity, and pydefect 0.10.1 for the correction", "known_error": "Twenty-four acceptors' levels were 0.26 eV from measured ones on average, and mostly too deep; formation energies were 0.5 eV off for Schottky and Frenkel pairs, nearly all in halides, and a like calculation of neutral oxygen vacancies was 0.8 eV off."}, "notes": ["Charges from +1 to −1 were calculated, in a supercell of 48 atoms whose images lie 10.6 Å apart. There, at one mean-value k-point, away from Γ, VASP relaxed ten defect structures with PBEsol, and then, with r²SCAN, the best at each charge that the defect held. A relaxation stops, often at its first step in the second functional, once it is predicted to gain under 4 meV more in the first or 8 meV in the second, and that gain is counted. One that runs out of steps may have up to 50 meV left. The size correction (after Kumagai and Oba) uses a static permittivity of 11.7.", "Only the nearest neighbours are listed, so longer bonds may be left out.", "The remaining notes are on the crystal's structure and ground state.", "The gap in r²SCAN is typically 20 to 30% too narrow, by our tests."], "caution": "Some of these results are doubtful; see the notes after them.", "values": {"host_band_gap_eV": 2.08, "stable_charges": [0, -1], "transition_levels": [{"charges": "0/-1", "above_valence_band_eV": 0.05, "below_conduction_band_eV": 2.03, "kind": "shallow acceptor"}], "formation_energy_with_fermi_level_at_valence_band_top_eV": {"0": 2.18, "-1": 2.24}, "formation_energy_with_fermi_level_in_mid_gap_eV": 1.2, "growth_for_these_energies": {"favours_the_defect": "most", "chemical_potentials_from_elements_at_0_K_eV": {"C": 0.0, "As": -0.87}, "in_equilibrium_with": ["elemental C", "solid AlAs from the Materials Project", "solid Al₄C₃ from the Materials Project"]}}, "structure": {"cell": {"a": 5.672, "c": 11.349}, "sites": [["Ga", "4a", 0, 0, 0], ["Al", "4b", 0, 0, 0.5], ["As", "8d", 0.2501, 0.25, 0.125]], "relaxed_in": "r²SCAN", "starting_structure": "a calculated one from the Alexandria database"}, "ground_state": {"method": "r²SCAN", "program": "our DFT code", "energy_above_hull_meV_per_atom": 4, "magnetic_order": "none"}, "notes_on_the_results": {"notes": ["Aligned by the mean electrostatic potential, HSE06's valence-band top lies 0.20 eV below r²SCAN's, and its conduction-band bottom 0.09 eV above r²SCAN's, whose gap is 1.79 eV with the supercell's settings. Unless it is said below, a deep level stays put while those edges move, so its depth changes by that edge's shift.", "The level (0/−1) is shallow: no deeper state of its hole was found by a search that began in PBEsol, and a hydrogen-like model with a calculated band mass of 0.52 free-electron masses binds it by roughly 0.052 eV.", "At a charge of −1, it has 2 Al at 2.02 Å and 2 Ga at 2.06 Å, where As had 2 Ga at 2.46 Å and 2 Al at 2.46 Å.", "These energies put the crystal 4 meV per atom above its competing phases of other formulas, which is within the functional's error, so it is taken as level with them, which narrows the chemical potentials' range or fixes them.", "With the Fermi level at the valence-band top, the formation energy is 3.96 eV at a charge of +1. By these runs that charge is never stable, and in a larger cell the defect may not keep it.", "Another form of this crystal is 1 meV per atom lower, so this one may be unstable to a distortion that this supercell can't hold."]}, "run_times": {"this_property": ["Our DFT code, r²SCAN single point (8 atoms, 75 k-points): 6 s on 4 vCPUs (AMD EPYC).", "Our DFT code, HSE06 single point with band energies (8 atoms, 75 k-points, bands at 3 k-points): 44 s on 16 vCPUs (AMD EPYC).", "Our DFT code, r²SCAN single point with band energies (8 atoms, 5×5×5 k-mesh, bands at 4 k-points): 7 s on 4 vCPUs (AMD EPYC).", "Our DFT code, r²SCAN DFPT Γ-point phonons, permittivity and Born charges with their ground state (8 atoms, 75 k-points, 7×7×7 k-mesh for the density and further k-points of its own for the field's response): 45 s on 16 vCPUs (AMD EPYC).", "pydefect, finite-size charge corrections, 9 runs: 2 to 3 s each on 4 vCPUs (AMD EPYC), summing to 19 s.", "Its runs, timed or not, include those on the perfect crystal, and any on an element, but not those behind its hull of competing phases."]}}